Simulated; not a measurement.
{"formula": "NaYRuH6", "space_group": "F-43m", "property": "elastic stiffness", "method": {"name": "r²SCAN, from the stresses under strains of about 1% with the atoms relaxed, at 0 K", "program": "dft", "known_error": "In our tests of r²SCAN on semiconductors and insulators without moments, the bulk modulus was typically 6% from the measured one (167 crystals), and the shear modulus 4%, mostly too high (57)."}, "notes": ["The constants are the independent ones, in Voigt's notation.", "The first three moduli are a polycrystal's, as Hill's means of Reuss's and Voigt's bounds, and they give the sound speeds and the Debye temperature. The hydrostatic bulk modulus is a single crystal's, in the limit of zero pressure. The minimum conductivity is Cahill's estimate of what vibrations alone would carry in the same solid fully disordered, at high temperature, and isn't the crystal's.", "An elastically stable crystal can still have unstable vibrations.", "The remaining notes are on the crystal's structure and ground state.", "The gap in r²SCAN is typically 20 to 30% too narrow, by our tests."], "structure": {"cell": {"a": 6.994}, "sites": [["Na", "4a", 0, 0, 0], ["Y", "4b", 0.5, 0.5, 0.5], ["Ru", "4c", 0.25, 0.25, 0.25], ["H", "24g", 0.0075, 0.25, 0.25]], "relaxed_in": "r²SCAN", "starting_structure": "a calculated one, made by putting other elements into a structure from the Materials Project or the Crystallography Open Database and relaxing it with the learned potential PET-OMat"}, "values": {"bulk_modulus_GPa": 71.2, "shear_modulus_GPa": 48.6, "young_modulus_GPa": 119, "poisson_ratio": 0.22, "elastically_stable": true, "elastic_constants_GPa": {"C11": 139, "C12": 37.3, "C44": 47.0}, "density_g_per_cm3": 4.25, "hydrostatic_bulk_modulus_GPa": 71.2, "bulk_modulus_bounds_GPa": [71.2, 71.2], "shear_modulus_bounds_GPa": [48.5, 48.6], "universal_anisotropy_index": 0.01, "bulk_over_shear_modulus": 1.47, "young_moduli_along_x_y_z_GPa": [123, 123, 123], "linear_compressibilities_along_x_y_z_per_TPa": [4.68, 4.68, 4.68], "longitudinal_sound_speed_km_per_s": 5.65, "transverse_sound_speed_km_per_s": 3.38, "mean_sound_speed_km_per_s": 3.74, "debye_temperature_K": 526, "minimum_lattice_thermal_conductivity_W_per_m_K": 1.5}, "ground_state": {"method": "r²SCAN", "program": "dft", "energy_above_hull_meV_per_atom": 0, "magnetic_order": "none"}, "run_times": {"this_property": ["r²SCAN relaxation in a fixed cell for the elastic constants, 3 runs (9 atoms, 6×6×6 k-mesh): from 7 s (1 step) to 15 s (4 steps) on 4 vCPUs (Intel Xeon), summing to 35 s."]}}